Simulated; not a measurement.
{"formula": "V5W3", "space_group": "Cmmm", "property": "electric field gradients and quadrupole couplings", "method": {"name": "r²SCAN", "program": "dft", "known_error": "In our tests on 74 crystals, 83 quadrupole couplings of various elements lay typically 10% from the measured ones, and within 25% four times in five, though small ones can be far off."}, "notes": ["The gradients are for atoms at rest. Vzz is the tensor's principal value of largest size. A coupling is the size of eQVzz/h, for the isotope's tabulated quadrupole moment Q (Stone, IAEA, INDC(NDS)-0833, 2021). A site's number counts its element's sites in the structure's order.", "Spin–orbit coupling is left out, which can move the gradients at and beside W. In our tests it moved some heavy elements' by next to nothing, and Bi's in Bi₂Se₃ by over half.", "We haven't compared a gradient at W1 and W2 with measurement, so the known error doesn't cover it."], "caution": "Some of these results are doubtful; see the notes after them.", "structure": {"cell": {"a": 8.464, "b": 8.798, "c": 3.062}, "sites": [["V", "2a", 0, 0, 0], ["V", "4e", 0.25, 0.25, 0], ["V", "4h", 0.2497, 0, 0.5], ["W", "2b", 0.5, 0, 0], ["W", "4j", 0, 0.2452, 0.5]], "relaxed_in": "r²SCAN", "starting_structure": "a calculated one from the Alexandria database"}, "values": {"sites": {"V1": {"Vzz_1e21_V_per_m2": 1.68, "asymmetry": 0.61, "Vzz_axis": "along a", "isotope": "51V", "quadrupole_coupling_size_MHz": 2.12, "highest_NQR_line_MHz": 0.436}, "V2": {"Vzz_1e21_V_per_m2": -1.7, "asymmetry": 0.53, "Vzz_axis": "along a", "isotope": "51V", "quadrupole_coupling_size_MHz": 2.14, "highest_NQR_line_MHz": 0.444}, "V3": {"Vzz_1e21_V_per_m2": -1.03, "asymmetry": 0.24, "Vzz_axis": "along a", "isotope": "51V", "quadrupole_coupling_size_MHz": 1.29, "highest_NQR_line_MHz": 0.275}, "W1": {"Vzz_1e21_V_per_m2": 11.9, "asymmetry": 0.86}, "W2": {"Vzz_1e21_V_per_m2": 8.65, "asymmetry": 0.34}}}, "ground_state": {"method": "r²SCAN", "program": "dft", "energy_above_hull_meV_per_atom": 12, "magnetic_order": "none"}, "notes_on_the_results": {"notes": ["By Löwdin's projections, V1's d orbitals hold 4.00 electrons, and dxy + dx²−y² − (dxz + dyz)/2 − dz² is −0.03, with z along the axis of Vzz; V2's d orbitals hold 3.98 electrons, and dxy + dx²−y² − (dxz + dyz)/2 − dz² is −0.07, with z along the axis of Vzz; V3's d orbitals hold 3.96 electrons, and dxy + dx²−y² − (dxz + dyz)/2 − dz² is −0.07, with z along the axis of Vzz. These counts move charge from anions to cations, so they compare only between sites with like neighbours, and to about 0.03 electron. A positive imbalance makes Vzz more positive, but uneven p orbitals, which aren't counted, often outweigh it.", "At W1 and W2, a coarser mesh of k-points may change the gradient by up to a quarter, or by 0.04 × 10²¹ V/m² where it is small.", "Where the asymmetry is near 1, Vzz's sign and axis say little."]}, "run_times": {"this_property": ["r²SCAN single point with electric field gradients, 2 runs (8 atoms): 11 s (1,632 k-points) and 22 s (3,528 k-points) on 16 vCPUs (AMD EPYC).", "r²SCAN single point (8 atoms, 768 k-points): 26 s on 4 vCPUs (AMD EPYC).", "Together these used 11 vCPU-minutes."]}}